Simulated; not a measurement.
{"formula": "RbCu2H3Se2O10", "space_group": "C2/m", "property": "magnetic ground state among collinear orders", "method": {"name": "r²SCAN+U (U = 3 eV on Cu)", "program": "dft", "known_error": "It can choose the wrong order, or give one to a crystal that really has none, and on three antiferromagnets of divalent Cu in our tests, r²SCAN with a U made the strongest coupling 1.3 to 1.9 times the measured one. Its competing phases and elements may have used any of our builds. Put on one zero, their energies agreed within 0.13 meV per atom in nine of ten, but about one magnetic run in fifty ended in another state."}, "notes": ["The moments are spins alone, and a site's is that within a sphere whose radius is about 0.4 of its atom's shortest bond.", "A label such as O1 counts that element's sites, in the structure's order.", "In our tests on ten oxides and oxychlorides of divalent Cu, the gap in r²SCAN with a U missed measured ones by 0.4 eV on average, and was from 1.0 too narrow to 0.4 too wide."], "caution": "Some of these results are doubtful; see the notes after them.", "values": {"magnetic_order": "ferromagnetic", "kind_of_order_is_decided_in_this_method": false, "net_moment_μB_per_formula_unit": 2.0, "magnetisation_T": 0.11, "site_moments_μB": {"Cu": 0.75, "O1": 0.05, "O4": 0.05}, "list_of_orders": [{"order": "spins opposed in none of the Cu–Cu pairs at 3.24 Å, none at 4.57 Å and all at 7.33 Å", "energy_meV_per_magnetic_atom": -0.1}, {"order": "parallel spins", "energy_meV_per_magnetic_atom": 0}, {"order": "spins opposed in all of the Cu–Cu pairs at 3.24 Å, all at 4.57 Å and all at 7.33 Å", "energy_meV_per_magnetic_atom": 0.1}, {"order": "spins opposed in all of the Cu–Cu pairs at 3.24 Å, all at 4.57 Å and none at 7.33 Å", "energy_meV_per_magnetic_atom": 0.2}]}, "structure": {"cell": {"a": 9.136, "b": 6.482, "c": 8.059, "beta": 115.81}, "sites": [["Rb", "2a", 0, 0, 0], ["Cu", "4f", 0.25, 0.25, 0.5], ["H", "2c", 0, 0, 0.5], ["H", "4i", 0.1895, 0, 0.6993], ["Se", "4i", 0.4308, 0, 0.2235], ["O", "4i", 0.1486, 0, 0.566], ["O", "4i", 0.3161, 0, 0.3349], ["O", "4i", 0.3212, 0, 1.0025], ["O", "8j", 0.0465, 0.2893, 0.2826]], "relaxed_in": "r²SCAN+U (U = 3 eV on Cu)", "starting_structure": "a calculated one from the Materials Project"}, "ground_state": {"method": "r²SCAN+U", "program": "dft", "energy_above_hull_meV_per_atom": 0}, "notes_on_the_results": {"notes": ["By their coarse meshes of k-points, the list's energies can be several meV off.", "The lowest orders that were compared lie within 1 meV per magnetic atom of each other, so in this method the crystal would order only below about 10 K, if at all, unless other pairs of spins couple more strongly.", "The magnetic order is undecided, since the lowest states are too close to rank with confidence. One of them has opposed spins and no net moment, and the values are for another.", "This is the lowest state found from 11 collinear starts. The list's distances and energies, per Cu, are from rougher runs with fewer k-points, on the structure relaxed from parallel spins. The differences below zero are too small for those runs to tell, and the lowest had no final run. The gap depends on the order: in r²SCAN+U and on the same k-points, another state, with opposed spins and no net moment, has a gap that is 0.26 eV wider. The list leaves out further states, from +0.2 up.", "The electrons with a U may settle in several states, and this is the lowest that a search found in this cell."]}}